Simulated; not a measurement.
{"formula": "Ti2SbS", "space_group": "R3m", "property": "Bader charges", "method": {"name": "r²SCAN, with Bader's analysis of the density", "program": "our DFT code", "known_error": "In our tests on over 100 crystals, our DFT code's and VASP's mean charges of an element differed by 0.01 e in the median, and by about 0.3 e at most, in perchlorates, where our DFT code's match a calculation with all the electrons."}, "notes": ["A Bader charge is not an oxidation state: in a salt it's usually smaller, and in an alloy it also counts how the atoms share the space.", "Our own script averages the atoms' charges, and gives any maximum of the density on a bond between two like atoms of a non-metal or metalloid to those atoms.", "Electrons between the atoms, as in an electride, count as an atom's unless the density has a maximum there.", "The values leave out spin–orbit coupling."], "values": {"mean_charges_e": {"Ti": 1.36, "Sb": -1.05, "S": -1.68}, "mean_basin_volumes_Å3": {"Ti": 10.8, "Sb": 28.7, "S": 20.7}}, "structure": {"cell": {"a": 3.568, "c": 19.339}, "sites": [["Ti", "3a", 0, 0, 0], ["Ti", "3a", 0, 0, 0.2025], ["Sb", "3a", 0, 0, 0.4333], ["S", "3a", 0, 0, 0.6021]], "relaxed_in": "r²SCAN", "starting_structure": "a calculated one from the Alexandria database"}, "ground_state": {"method": "r²SCAN", "program": "our DFT code", "energy_above_hull_meV_per_atom": 112, "magnetic_order": "none"}, "run_times": {"this_property": ["Our DFT code, r²SCAN single point with Bader charges (4 atoms, 3,200 k-points): 26 s on 4 vCPUs (AMD EPYC)."]}}